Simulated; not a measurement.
{"formula": "Li2SrVCl6", "space_group": "R3", "property": "band gap", "method": {"name": "HSE06, without phonons or spin–orbit coupling", "program": "dft", "known_error": "In our tests on 44 magnetic insulators of 3d metals, HSE06 missed the measured gap, mostly an edge of absorption, by 0.7 eV on average, and was usually too wide."}, "notes": ["The least direct gap is taken within one spin.", "Excitations within a partly filled d shell can absorb light far below this gap.", "Coordinates of k are in the reciprocal axes of the conventional cell.", "The remaining notes are on the crystal's structure and ground state.", "r²SCAN+U can choose the wrong magnetic order, or give one to a crystal that really has none."], "caution": "The crystal's structure or ground state is in some doubt; see the notes after the results.", "values": {"band_gap_eV": 4.46, "gap_type": "indirect, but nearly direct", "valence_top_at": "zone-boundary point k = (0.5, 0, 0.5)", "conduction_bottom_at": "zone-boundary point k = (0, 0.5, 1)", "least_direct_gap_eV": 4.48, "least_direct_gap_at": "zone-boundary point k = (0, 0.5, 1)", "sizes_of_the_largest_moments_within_atomic_spheres_μB": {"V": 2.52}}, "structure": {"cell": {"a": 6.592, "c": 18.139}, "sites": [["Li", "3a", 0, 0, 0], ["Li", "3a", 0, 0, 0.4864], ["Sr", "3a", 0, 0, 0.1995], ["V", "3a", 0, 0, 0.6871], ["Cl", "9b", 0.0025, 0.3328, 0.7589], ["Cl", "9b", 0.0173, 0.6211, 0.2673]], "relaxed_in": "r²SCAN+U (U = 1 eV on V)", "starting_structure": "a calculated one from the Alexandria database"}, "ground_state": {"method": "r²SCAN+U", "program": "dft", "energy_above_hull_meV_per_atom": 53, "band_gap_eV": 3.37, "magnetic_order": "ferromagnetic", "kind_of_order_is_decided_in_this_method": false}, "notes_on_the_results": {"notes": ["Both edges belong to the majority spin.", "The remaining notes are on the crystal's structure and ground state.", "The magnetic order is undecided, since the lowest states are too close to rank with confidence.", "The gap depends on the order: in r²SCAN+U and on the same k-points, another state, with opposed spins and no net moment, has a gap that is 0.09 eV wider."]}, "run_times": {"this_property": ["HSE06 single point with band energies (10 atoms, 25 k-points, bands at 3 k-points, spin-polarised): 25 s on 16 vCPUs (Intel Xeon)."]}}